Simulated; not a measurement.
{"formula": "Y4PdZn", "space_group": "F-43m", "property": "plasma frequency and Fermi velocity", "method": {"name": "r²SCAN", "program": "The DFT code and BoltzTraP2 26.3.1", "known_error": "In our tests on 28 metals, its plasma frequencies missed the measured ones by 13% in the median and were mostly too high, most of all in the magnets Fe and FeSn, at 1.7 and 2.6 times the measured."}, "notes": ["BoltzTraP2 interpolated the bands from 1540 irreducible k-points. The sums over the Fermi surface are at 300 K, without spin–orbit coupling. The plasma frequency is Drude's, unscreened. All electrons are taken to have one mean free path λ, which isn't calculated. Correlations that make electrons heavier are left out."], "values": {"plasma_frequency_eV": 1.51, "rms_fermi_velocity_1e5_m_per_s": 1.59, "resistivity_times_mean_free_path_1e-16_ohm_m2": 38.4}, "structure": {"cell": {"a": 13.533}, "sites": [["Y", "16e", 0.1099, 0.1099, 0.1099], ["Y", "24f", 0.3153, 0, 0], ["Y", "24g", 0.5597, 0.25, 0.25], ["Pd", "16e", 0.8964, 0.8964, 0.8964], ["Zn", "16e", 0.331, 0.331, 0.331]], "relaxed_in": "r²SCAN", "starting_structure": "a calculated one from the Alexandria database"}, "ground_state": {"method": "r²SCAN", "program": "dft", "energy_above_hull_meV_per_atom": 24, "magnetic_order": "none"}, "notes_on_the_results": {"notes": ["On their own k-mesh, these sums have 0.89 states per eV and atom at the Fermi level."]}, "run_times": {"this_property": ["r²SCAN single point with band energies, 3 runs (24 atoms, 4×4×4 k-mesh): from 28 s (bands at 10 k-points) to 4.0 min (bands at 104 k-points) on 4 vCPUs, summing to 6.3 min.", "r²SCAN single point with band energies, 8 runs (24 atoms, 4×4×4 k-mesh): from 21 s (bands at 20 k-points) to 3.4 min (bands at 560 k-points) on 16 vCPUs, summing to 19 min.", "r²SCAN single point with band energies, 3 runs (24 atoms, 4×4×4 k-mesh): from 9 s (bands at 320 k-points) to 12 s (bands at 770 k-points) on one H100 GPU, summing to 30 s.", "BoltzTraP2, band interpolation and Boltzmann transport, 7 runs (24 atoms, 12 bands): from 3 s (10 irreducible k-points) to 50 s (1,540 irreducible k-points) on 4 vCPUs (Intel Xeon), summing to 86 s.", "Together these used 5.6 vCPU-hours and 30 s of an H100."]}}